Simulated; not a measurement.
{"formula": "LiTl2CuSe2", "space_group": "Ibam", "property": "spin–orbit splittings at the band edges", "method": {"name": "r²SCAN with spin–orbit coupling", "program": "dft", "known_error": "In our tests on 11 semiconductors with no atom heavier than tellurium, r²SCAN's split-off energies were typically 5% under the measured ones (in Carrier and Wei, arXiv:cond-mat/0403409), while its gaps are usually too narrow, and its spin splittings have had only one test against measurement (Sakano et al., arXiv:1205.3005)."}, "notes": ["The bands, and so the gap, were made self-consistent with spin–orbit coupling, with no atom moved.", "The crystal has an inversion, which with time reversal keeps every level twofold, so no band's spins are split.", "Coordinates of k are in the reciprocal axes of the conventional cell.", "The remaining notes are on the crystal's structure and ground state.", "r²SCAN+rVV10 puts Cu's and Ag's filled d levels too high, so such a compound's gap is typically 0.6 to 1.1 eV too narrow, and can close.", "With spin–orbit coupling a gap in r²SCAN+rVV10 is usually too narrow, so it needn't be nearer the real one than the gap without."], "caution": "Some of these results are doubtful; see the notes after them.", "structure": {"cell": {"a": 5.795, "b": 16.476, "c": 5.746}, "sites": [["Li", "4a", 0, 0, 0.25], ["Tl", "8j", 0.2441, 0.3262, 0], ["Cu", "4b", 0.5, 0, 0.25], ["Se", "8j", 0.2463, 0.5901, 0]], "relaxed_in": "r²SCAN+rVV10", "starting_structure": "a calculated one from the Alexandria database"}, "values": {"r²SCAN_gap_without_the_coupling_eV": 0.48, "r²SCAN_gap_with_the_coupling_eV": 0.37, "valence_top_at": "near k = (0.01, 0.99, 0.28)", "conduction_bottom_at": "near k = (0.26, 0, 0)", "valence_spin_splitting_meV": 0, "valence_spin_splitting_coefficient_α_eV_Å": 0, "conduction_spin_splitting_meV": 0, "conduction_spin_splitting_coefficient_α_eV_Å": 0}, "ground_state": {"method": "r²SCAN+rVV10", "program": "dft", "energy_above_hull_meV_per_atom": 26, "magnetic_order": "none"}, "notes_on_the_results": {"notes": ["In so narrow a gap the coupling may have inverted the bands, which this calculation doesn't check.", "Without the coupling, neither edge is a threefold level that lies clear of the other bands, so no split-off energy is given."]}, "run_times": {"this_property": ["r²SCAN single point, 2 runs (12 atoms): 18 s (32 k-points) and 31 s (147 k-points) on 4 vCPUs (Intel Xeon).", "r²SCAN single point with band energies, 3 runs (12 atoms, 120 k-points): from 13 s (bands at 60 k-points) to 21 s (bands at 93 k-points) on 16 vCPUs (Intel Xeon), summing to 52 s.", "r²SCAN+SOC single point with band energies (12 atoms, 64 k-points, with a search for the band edges over many further k-points): 16 s on 16 vCPUs (Intel Xeon).", "Together these used 21 vCPU-minutes."]}}